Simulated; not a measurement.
{"material": "amorphous SiO₂/largely crystalline HfO₂ with an oxide layer of 75% Al and 25% Ba", "family": "dipole layers between amorphous silica and largely crystalline hafnia", "design": {"dopant": "Ba", "codopant": "Al", "share": 75}, "added_cations_1e14_per_cm2": {"Al": 5.44, "Ba": 1.81}, "method": "Learned potentials made this structure. NEP89 quenched the two films, and PET-MAD relaxed them, and then, with every mass set to 25 u, melted the middle of the stack at 5000 K, held it at 3200 K for 4.5 ps, cooled it to 1400 K in 9 ps and then to 100 K, and relaxed it. r²SCAN at 500 eV (PAW, Γ point, dipole correction) then relaxed it for up to 12 steps, towards 0.12 eV/Å. Atoms tagged 0 stayed where the potentials put them, and those tagged 2 moved as one body. The undoped stacks' and crystalline oxides' values were calculated beforehand in the DFT code, with the same PAW files. A threshold shift is the vacuum step of a blank, which is the same stack with a layer of HfO₂, less this stack's.", "check_against_measurements": "This method missed its check: for six elements, differences between mean shifts were 0.32 V off, where 0.25 was allowed and predicting no change gives 0.44. That supports a large change's direction, and not its size. The other quantities are unchecked. Measured with Al alone, in other stacks: +40 mV for each 10¹⁴/cm² (Suarez-Segovia et al., IEEE Electron Device Letters), and +0.12 V for 0.56 nm of its oxide (Zheng et al., IEEE Transactions on Electron Devices, 2022). No measured shift was compared for Ba.", "limits": "There is no silicon channel, gate metal or fixed charge, and the layer was put at the interface by hand. The potentials have no explicit long-range electrostatics. PET-MAD's energies favour large dipoles more than r²SCAN's do, so it probably exaggerates differences between layers. The slab's free faces can set its gap. The melt's height is fixed by an assumed volume for each oxide, which the added thickness mostly repeats.", "note": "This is one small glass. Its step scatters from glass to glass by 0.6 to 1.2 V, depending on the layer, so only the mean of many is a prediction. A state's shares are as the DFT code divides it among the atoms, and another division would give other shares.", "zero_of_the_shifts": "The blank only adds HfO₂ to HfO₂, which should shift nothing, yet its vacuum step lies 0.26 ± 0.05 V from that of the stack with no layer, for an unknown cause. So the zero of these shifts is unsure by about that much, and those from the blank were mostly more negative than the measured ones.", "threshold_shift_of_all_cells_V": {"mean": -0.43, "standard_error": 0.08, "cells": 127, "mean_from_the_stack_with_no_layer": -0.165}, "r2SCAN": {"vacuum_step_hafnia_less_silica_eV": -2.607, "slab_gap_eV": 3.658, "highest_filled_state_shares": {"O": 0.95, "Si": 0.03, "Hf": 0.0, "Al": 0.02, "Ba": 0.0}, "lowest_empty_state_shares": {"O": 0.39, "Si": 0.0, "Hf": 0.6, "Al": 0.0, "Ba": 0.0}, "threshold_shift_V": 1.84, "largest_force_left_eV_per_angstrom": 0.078, "dopants": {"Al": {"effective_coordination_number": 4.05, "oxygen_bond_angstrom": 1.778, "share_of_its_oxygens_on_Si": 0.59, "share_of_its_oxygens_on_Hf": 0.41}, "Ba": {"effective_coordination_number": 6.76, "oxygen_bond_angstrom": 2.823, "share_of_its_oxygens_on_Si": 0.6, "share_of_its_oxygens_on_Hf": 0.47}}, "Si_O_Si_bridges": 41, "oxygens_on_one_Si": 14, "O_O_bonds": 0}, "structure_from_the_learned_potentials": {"cell_angstrom": [10.5, 10.5, 29.0], "elements": "O Si Si O O Si Si O O Si O O O O O O Si Si O O O O O Si O O O O O Si O O Si Si Si O O O O O Si O Si O O Si O Si O O O O O O Si Si Si O Si O Si O O O O O Si Si Si O O O O O Hf O O O O O Hf O Hf O Hf O O O O Hf O O O O O Hf O Hf Hf O Hf O O Hf Hf O O O O Hf O O Hf O O Hf Hf O Hf Hf O Hf Hf O O O Hf O O O O Hf O Hf O O Hf Hf O O O O O O Al O O Al O O O O O Al O Al Al O Ba Al O Ba O", "tags": "1000100101101101111100110000111110100111001011001001100111001011001001112222122121212212112222211222212112121122122112121111112121122112221111111111111111111111111", "positions_angstrom": [[9.031, 3.723, 13.777], [0.858, 0.258, 6.665], [0.683, 7.931, 6.317], [0.767, 7.976, 7.947], [6.444, 4.276, 12.714], [5.648, 7.048, 6.571], [1.409, 3.101, 6.73], [4.411, 8.896, 10.998], [6.904, 7.275, 5.519], [2.856, 1.921, 12.32], [0.407, 9.636, 12.614], [8.52, 2.298, 8.192], [5.349, 3.859, 15.267], [7.368, 1.918, 12.856], [2.857, 6.079, 8.037], [2.712, 0.371, 12.738], [3.066, 8.07, 11.125], [6.164, 2.846, 16.189], [9.342, 7.827, 11.543], [1.996, 8.702, 10.12], [10.346, 3.455, 6.472], [1.143, 9.414, 5.783], [1.678, 2.822, 13.042], [9.788, 9.344, 11.471], [4.306, 6.373, 5.916], [8.108, 4.556, 6.971], [7.948, 8.412, 7.604], [8.141, 2.042, 5.719], [8.732, 0.015, 11.777], [7.741, 2.676, 9.608], [8.724, 5.309, 12.038], [3.398, 6.563, 10.66], [6.004, 8.84, 11.064], [8.178, 8.204, 5.983], [7.333, 0.784, 11.699], [1.36, 10.481, 8.188], [1.685, 6.778, 5.789], [2.502, 2.062, 10.723], [6.522, 9.346, 9.616], [2.57, 8.215, 12.687], [8.206, 0.493, 6.273], [6.148, 6.028, 7.72], [7.842, 3.512, 12.443], [6.993, 0.261, 7.368], [3.367, 4.905, 13.565], [1.865, 9.605, 13.276], [1.627, 2.932, 8.317], [8.802, 3.104, 6.796], [10.15, 9.64, 9.911], [5.395, 8.51, 7.301], [6.852, 3.969, 9.222], [8.544, 3.117, 10.976], [3.787, 4.077, 9.461], [9.749, 0.4, 6.787], [2.838, 5.842, 6.443], [2.345, 3.288, 9.702], [9.528, 5.328, 13.433], [10.361, 1.92, 16.154], [6.639, 9.308, 8.036], [1.596, 1.596, 6.097], [1.926, 4.209, 13.83], [2.412, 4.269, 6.157], [6.295, 10.082, 12.144], [6.952, 1.381, 10.222], [9.667, 7.594, 5.794], [8.064, 9.692, 5.278], [2.954, 5.501, 9.549], [0.899, 9.18, 9.038], [7.376, 5.182, 8.288], [8.236, 6.085, 9.314], [0.673, 5.287, 13.536], [1.609, 4.714, 10.143], [4.588, 6.527, 21.911], [4.258, 8.277, 23.722], [3.109, 10.027, 23.296], [7.067, 4.777, 23.675], [3.3, 4.884, 19.956], [9.511, 8.28, 23.719], [7.11, 10.031, 21.716], [0.943, 3.137, 18.064], [0.446, 1.278, 22.189], [0.803, 6.425, 18.159], [5.702, 4.777, 22.197], [8.593, 8.245, 19.67], [3.112, 3.027, 23.293], [1.815, 4.783, 23.672], [6.17, 3.404, 17.796], [7.115, 6.521, 21.714], [0.727, 4.723, 20.09], [7.45, 9.918, 19.48], [4.586, 3.027, 21.902], [4.584, 10.03, 21.911], [9.837, 6.531, 21.906], [1.813, 1.278, 23.662], [9.51, 4.783, 23.722], [2.215, 10.008, 19.64], [3.165, 1.395, 19.867], [8.366, 6.528, 23.299], [5.7, 1.28, 22.2], [9.508, 1.273, 23.717], [8.364, 3.028, 23.304], [10.234, 7.824, 16.223], [1.86, 3.031, 21.709], [2.198, 3.152, 19.671], [4.722, 4.926, 18.469], [7.116, 3.028, 21.717], [0.67, 1.151, 19.91], [9.836, 3.032, 21.913], [2.642, 1.233, 16.645], [9.933, 1.354, 18.318], [9.83, 10.028, 21.901], [7.069, 8.277, 23.667], [9.975, 4.791, 18.43], [1.86, 10.025, 21.708], [1.864, 6.527, 21.709], [7.374, 3.038, 19.594], [7.389, 6.602, 19.571], [4.255, 1.282, 23.721], [4.764, 8.267, 18.207], [3.112, 6.526, 23.297], [3.5, 6.467, 17.929], [4.539, 1.456, 18.263], [2.155, 6.587, 19.623], [5.969, 4.732, 20.052], [8.855, 3.045, 18.169], [3.789, 10.129, 18.301], [0.451, 4.782, 22.194], [3.334, 8.24, 19.768], [1.817, 8.28, 23.666], [8.427, 1.25, 19.767], [0.785, 8.326, 20.018], [8.364, 10.027, 23.298], [7.066, 1.282, 23.676], [10.153, 8.296, 18.169], [6.033, 8.287, 20.057], [4.257, 4.773, 23.716], [0.45, 8.281, 22.191], [5.698, 8.279, 22.197], [8.724, 6.495, 17.835], [5.916, 1.41, 19.795], [8.483, 4.853, 19.828], [3.606, 3.252, 18.088], [9.712, 4.697, 16.292], [1.326, 9.588, 17.782], [9.216, 3.137, 15.551], [6.018, 6.534, 18.079], [7.644, 2.453, 15.742], [4.918, 3.922, 13.519], [6.37, 9.57, 17.834], [8.824, 6.375, 14.412], [1.852, 3.924, 15.428], [6.666, 7.455, 11.452], [4.281, 2.45, 12.796], [8.182, 6.662, 10.96], [3.997, 8.748, 16.309], [1.53, 2.549, 16.429], [2.612, 9.98, 16.474], [9.086, 10.074, 17.977], [2.226, 6.882, 15.514], [9.238, 6.415, 16.086], [5.407, 1.411, 16.392], [6.416, 9.999, 15.123], [1.894, 9.535, 14.881]]}, "structure_after_r2SCAN": {"cell_angstrom": [10.5, 10.5, 29.0], "elements": "O Si Si O O Si Si O O Si O O O O O O Si Si O O O O O Si O O O O O Si O O Si Si Si O O O O O Si O Si O O Si O Si O O O O O O Si Si Si O Si O Si O O O O O Si Si Si O O O O O Hf O O O O O Hf O Hf O Hf O O O O Hf O O O O O Hf O Hf Hf O Hf O O Hf Hf O O O O Hf O O Hf O O Hf Hf O Hf Hf O Hf Hf O O O Hf O O O O Hf O Hf O O Hf Hf O O O O O O Al O O Al O O O O O Al O Al Al O Ba Al O Ba O", "tags": "1000100101101101111100110000111110100111001011001001100111001011001001112222122121212212112222211222212112121122122112121111112121122112221111111111111111111111111", "positions_angstrom": [[9.072, 3.743, 13.581], [0.858, 0.258, 6.665], [0.683, 7.931, 6.317], [0.767, 7.976, 7.947], [6.459, 4.26, 12.529], [5.648, 7.048, 6.571], [1.409, 3.101, 6.73], [4.384, 8.905, 11.006], [6.904, 7.275, 5.519], [2.914, 1.887, 12.226], [0.386, 9.724, 12.454], [8.52, 2.298, 8.192], [5.36, 4.097, 15.064], [7.369, 1.901, 12.814], [2.857, 6.079, 8.037], [2.749, 0.35, 12.67], [3.052, 8.055, 11.101], [6.174, 3.082, 15.981], [9.301, 7.844, 11.521], [1.969, 8.708, 10.135], [10.346, 3.455, 6.472], [1.143, 9.414, 5.783], [1.699, 2.799, 12.869], [9.736, 9.359, 11.379], [4.306, 6.373, 5.916], [8.108, 4.556, 6.971], [7.948, 8.412, 7.604], [8.141, 2.042, 5.719], [8.68, 0.025, 11.692], [7.718, 2.659, 9.569], [8.715, 5.287, 11.825], [3.421, 6.564, 10.628], [5.974, 8.841, 11.05], [8.178, 8.204, 5.983], [7.277, 0.784, 11.627], [1.36, 10.481, 8.188], [1.685, 6.778, 5.789], [2.629, 1.996, 10.623], [6.512, 9.362, 9.616], [2.504, 8.204, 12.65], [8.206, 0.493, 6.273], [6.148, 6.028, 7.72], [7.853, 3.486, 12.323], [6.993, 0.261, 7.368], [3.365, 4.936, 13.288], [1.812, 9.638, 13.155], [1.627, 2.932, 8.317], [8.802, 3.104, 6.796], [10.088, 9.617, 9.825], [5.395, 8.51, 7.301], [6.852, 3.969, 9.222], [8.586, 3.021, 10.911], [3.845, 4.073, 9.393], [9.749, 0.4, 6.787], [2.838, 5.842, 6.443], [2.424, 3.258, 9.658], [9.552, 5.344, 13.181], [10.338, 1.976, 15.895], [6.639, 9.308, 8.036], [1.596, 1.596, 6.097], [1.935, 4.232, 13.567], [2.412, 4.269, 6.157], [6.276, 10.082, 12.126], [6.852, 1.416, 10.188], [9.667, 7.594, 5.794], [8.064, 9.692, 5.278], [2.99, 5.481, 9.532], [0.899, 9.18, 9.038], [7.376, 5.182, 8.288], [8.252, 6.116, 9.251], [0.688, 5.303, 13.244], [1.692, 4.66, 10.178], [4.499, 6.645, 21.614], [4.169, 8.394, 23.425], [3.021, 10.145, 22.999], [6.978, 4.895, 23.378], [3.247, 4.972, 19.675], [9.422, 8.398, 23.422], [7.021, 10.148, 21.419], [0.981, 3.216, 17.779], [0.357, 1.395, 21.892], [0.677, 6.586, 17.86], [5.614, 4.894, 21.9], [8.443, 8.388, 19.327], [3.024, 3.144, 22.996], [1.726, 4.9, 23.375], [6.289, 3.698, 17.526], [7.027, 6.639, 21.417], [0.696, 4.837, 19.787], [7.277, 10.091, 19.206], [4.497, 3.145, 21.606], [4.495, 10.148, 21.614], [9.748, 6.648, 21.609], [1.724, 1.395, 23.365], [9.422, 4.9, 23.425], [2.034, 10.119, 19.371], [3.116, 1.418, 19.587], [8.277, 6.645, 23.002], [5.612, 1.397, 21.904], [9.42, 1.391, 23.42], [8.275, 3.146, 23.007], [10.024, 7.995, 15.957], [1.771, 3.149, 21.412], [2.22, 3.21, 19.382], [4.67, 5.011, 18.185], [7.027, 3.146, 21.421], [0.578, 1.268, 19.664], [9.747, 3.149, 21.617], [2.663, 1.325, 16.311], [9.894, 1.365, 18.019], [9.741, 10.145, 21.604], [6.98, 8.395, 23.371], [9.93, 4.882, 18.171], [1.771, 10.142, 21.412], [1.776, 6.645, 21.412], [7.355, 3.157, 19.307], [7.282, 6.703, 19.267], [4.166, 1.4, 23.425], [4.575, 8.336, 17.916], [3.024, 6.644, 23.0], [3.385, 6.505, 17.658], [4.507, 1.34, 17.94], [2.051, 6.648, 19.319], [5.914, 4.881, 19.771], [8.886, 3.114, 17.917], [3.473, 10.158, 17.946], [0.362, 4.899, 21.898], [3.192, 8.326, 19.477], [1.728, 8.397, 23.369], [8.377, 1.339, 19.484], [0.648, 8.44, 19.72], [8.275, 10.144, 23.001], [6.978, 1.399, 23.38], [9.98, 8.441, 17.884], [5.924, 8.405, 19.763], [4.168, 4.891, 23.42], [0.361, 8.399, 21.894], [5.61, 8.396, 21.9], [8.608, 6.544, 17.554], [5.863, 1.524, 19.519], [8.434, 4.962, 19.56], [3.715, 3.25, 17.884], [9.738, 4.8, 16.05], [0.982, 9.955, 17.545], [9.242, 3.247, 15.343], [5.913, 6.693, 17.782], [7.646, 2.624, 15.516], [4.917, 3.986, 13.321], [6.0, 9.961, 17.663], [8.834, 6.378, 14.159], [1.841, 4.008, 15.177], [6.624, 7.436, 11.389], [4.316, 2.444, 12.738], [8.15, 6.697, 10.875], [3.754, 8.728, 16.1], [1.523, 2.612, 16.146], [2.476, 10.072, 16.256], [8.796, 10.208, 17.587], [2.185, 6.915, 15.204], [9.176, 6.492, 15.831], [5.444, 1.646, 16.158], [7.082, 10.494, 15.01], [1.689, 9.588, 14.746]]}, "run_times": ["melt and quench of 2 cells with the learned potential PET-MAD, 64 runs (163 atoms): 2,420 to 5,878 s each on 4 vCPUs (AMD EPYC, Intel Xeon).", "r²SCAN relaxation, 127 runs (163 atoms): 106 to 1,000 s each on 16 vCPUs (AMD EPYC, Intel Xeon).", "HSE06 single point, 4 runs (163 atoms): 404 to 1,352 s each on 16 vCPUs (AMD EPYC, Intel Xeon)."]}